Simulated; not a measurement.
{"material": "amorphous SiO₂/largely crystalline HfO₂ with an oxide layer of 50% Ce and 50% Yb, at 3.6×10¹⁴ cations/cm²", "family": "thinner and thicker dipole layers between amorphous silica and largely crystalline hafnia", "design": {"dopant": "Ce", "codopant": "Yb", "share": 50, "cations": 4}, "added_cations_1e14_per_cm2": {"Ce": 1.81, "Yb": 1.81}, "method": "Learned potentials made this structure. NEP89 quenched the two films, and PET-MAD relaxed them, and then, with every mass set to 25 u, melted the middle of the stack at 5000 K, held it at 3200 K for 4.5 ps, cooled it to 1400 K in 9 ps and then to 100 K, and relaxed it. r²SCAN in VASP at 420 eV (PAW, Γ point, dipole correction) then relaxed it for up to 12 steps, towards 0.12 eV/Å. Atoms tagged 0 stayed where the potentials put them, and those tagged 2 moved as one body. A threshold shift is the vacuum step of a blank, which is the same stack with a layer of HfO₂, less this stack's. The learned potential is poor for open 4f shells, so it melted Lu in place of Yb, and only the DFT relaxation tells the two apart. There Yb is trivalent, with its 4f electrons held in the core, so their levels are left out of the gap. Our DFT code has no PAW file of Eu, Gd or Yb with 4f in the core, so VASP calculated these cells. The undoped ones are our DFT code's. The blank's layer has as many cations as this one. What HSE06 adds to the blank is taken from a blank with eight. No cell was tested for whether bonds still join the silica to the hafnia.", "check_against_measurements": "At this dose the method failed its check. With La, Al and Y, mean shifts from the blank were 0.165 V off, where predicting no shift gives 0.166, though the three came out in the measured order. From the stack with no layer, which wasn't the check's zero, they were 0.05 V off. The measured values were interpolated or scaled from other doses, and the other elements and quantities are unchecked at this one. No measured shift was compared for Ce. No measured shift was compared for Yb.", "limits": "There is no silicon channel, gate metal or fixed charge, and the layer was put at the interface by hand. The potentials have no explicit long-range electrostatics. PET-MAD's energies favour large dipoles more than r²SCAN's do, so it probably exaggerates differences between layers. The slab's free faces can set its gap. The melt's height is fixed by an assumed volume for each oxide, which the added thickness mostly repeats.", "note": "This is one small glass. Its step scatters from glass to glass by 0.6 to 1.2 V, depending on the layer, so only the mean of many is a prediction. A state's shares are of its weight inside VASP's PAW spheres, and another division would give other shares.", "zero_of_the_shifts": "The blank only adds HfO₂ to HfO₂, which should shift nothing, yet its vacuum step lies 0.21 ± 0.05 V from that of the stack with no layer, for an unknown cause. So the zero of these shifts is unsure by about that much, and those from the blank were mostly more negative than the measured ones.", "threshold_shift_of_all_cells_V": {"mean": -0.228, "standard_error": 0.074, "cells": 122, "mean_from_the_stack_with_no_layer": -0.015}, "r2SCAN": {"vacuum_step_hafnia_less_silica_eV": -0.761, "slab_gap_eV": 1.116, "highest_filled_state_shares": {"O": 0.91, "Si": 0.0, "Hf": 0.06, "Yb": 0.0, "Ce": 0.03}, "lowest_empty_state_shares": {"O": 0.01, "Si": 0.0, "Hf": 0.0, "Yb": 0.0, "Ce": 0.99}, "threshold_shift_V": -0.906, "largest_force_left_eV_per_angstrom": 0.085, "dopants": {"Ce": {"effective_coordination_number": 4.34, "oxygen_bond_angstrom": 2.193, "share_of_its_oxygens_on_Si": 0.3, "share_of_its_oxygens_on_Hf": 0.7}, "Yb": {"effective_coordination_number": 5.08, "oxygen_bond_angstrom": 2.19, "share_of_its_oxygens_on_Si": 0.58, "share_of_its_oxygens_on_Hf": 0.5}}, "Si_O_Si_bridges": 41, "oxygens_on_one_Si": 13, "O_O_bonds": 0}, "structure_from_the_learned_potentials": {"cell_angstrom": [10.5, 10.5, 28.0], "elements": "O O O Si O O Si O O Si Si Si O O Si Si O Si O Si O Si Si Si O O Si O Si O O O Si Si O O Si O O Si O O Si O O O O O O O O O O Si O Si Si O O Si O O O O O O O O Si O O O O O O O Hf Hf Hf Hf Hf Hf O Hf O Hf O O O O Hf O Hf O O O Hf O O Hf O O O O O O Hf Hf O O O O Hf Hf O O O O O O O O O O Hf O O O O O Hf Hf Hf Hf O Hf O Hf O O O O O Hf O O Yb O Yb O O O Ce O Ce", "tags": "10010000100000111011110111110010001010000100001011110011000110000111010121122221211111121222112222112211111121212121211121222121221122221212122111111111111", "positions_angstrom": [[7.206, 5.414, 15.102], [1.394, 6.51, 7.494], [8.62, 4.161, 5.237], [0.782, 6.892, 11.081], [8.257, 10.079, 8.776], [5.277, 7.773, 5.708], [3.845, 8.242, 6.276], [9.301, 0.424, 6.675], [7.086, 0.516, 10.928], [4.896, 7.31, 8.987], [1.675, 0.043, 8.862], [8.517, 4.153, 8.364], [9.757, 8.275, 7.408], [2.667, 0.768, 7.825], [8.161, 10.016, 10.351], [7.229, 2.163, 10.852], [0.016, 7.092, 18.185], [6.628, 7.547, 6.562], [4.337, 5.976, 9.691], [2.065, 9.79, 11.839], [4.258, 2.259, 10.18], [6.923, 9.288, 13.762], [4.367, 3.67, 6.279], [4.802, 8.472, 11.712], [8.712, 2.488, 11.342], [0.993, 0.302, 17.433], [7.054, 6.991, 15.501], [10.148, 6.528, 12.17], [2.022, 5.938, 6.111], [6.277, 7.185, 8.129], [9.085, 9.126, 11.177], [3.202, 4.806, 6.145], [3.911, 0.792, 6.814], [8.727, 9.536, 7.326], [6.648, 2.518, 9.38], [3.847, 7.892, 7.88], [8.59, 0.887, 14.82], [3.892, 2.138, 5.856], [4.679, 3.568, 7.869], [0.535, 7.675, 8.214], [0.061, 2.708, 6.405], [10.089, 4.036, 13.704], [7.195, 4.681, 5.907], [7.486, 8.92, 6.494], [1.434, 8.998, 8.458], [0.747, 5.16, 5.394], [3.651, 9.523, 12.109], [3.81, 9.864, 6.034], [0.109, 7.054, 9.632], [6.242, 8.816, 12.347], [4.24, 6.983, 12.094], [3.353, 1.849, 18.718], [7.202, 4.192, 7.445], [10.064, 4.243, 6.056], [7.735, 7.924, 14.253], [3.643, 5.79, 11.163], [5.148, 2.332, 8.797], [7.341, 6.294, 5.846], [0.371, 0.977, 8.661], [4.57, 2.862, 11.687], [2.038, 0.1, 10.43], [2.702, 7.331, 5.522], [9.688, 4.899, 7.507], [8.979, 2.593, 8.481], [5.714, 4.137, 5.429], [2.029, 5.856, 11.026], [4.016, 4.374, 11.772], [8.476, 4.749, 9.891], [9.943, 1.676, 7.529], [1.363, 8.305, 11.628], [5.21, 1.019, 7.81], [5.106, 8.455, 10.112], [9.945, 0.818, 22.763], [8.267, 10.278, 13.57], [2.79, 9.83, 19.201], [1.196, 3.211, 20.748], [2.948, 4.628, 21.229], [1.196, 1.965, 22.335], [8.202, 7.21, 22.338], [7.099, 3.496, 15.727], [6.448, 4.629, 21.228], [1.345, 8.683, 18.185], [1.136, 5.238, 16.175], [8.46, 3.497, 18.606], [2.566, 7.084, 18.552], [1.227, 10.448, 15.328], [4.858, 5.565, 17.567], [8.207, 8.459, 20.756], [5.089, 3.162, 15.773], [1.198, 5.738, 20.948], [9.949, 9.874, 21.241], [1.199, 8.46, 20.755], [1.264, 1.752, 18.772], [4.541, 0.549, 16.626], [9.952, 8.506, 22.718], [2.947, 8.508, 22.711], [8.197, 1.963, 22.333], [2.945, 3.261, 22.704], [4.017, 2.034, 12.92], [0.394, 3.496, 15.601], [9.946, 3.259, 22.709], [4.696, 0.49, 20.945], [6.432, 10.358, 19.15], [9.906, 4.82, 19.122], [7.001, 2.45, 17.554], [2.324, 8.831, 16.439], [4.72, 7.057, 18.836], [8.551, 7.536, 18.713], [4.699, 5.742, 20.94], [5.796, 10.015, 14.597], [6.445, 3.26, 22.699], [5.505, 7.484, 15.456], [2.945, 9.876, 21.238], [4.538, 0.142, 18.548], [2.952, 6.066, 22.757], [6.652, 4.385, 19.172], [8.199, 0.486, 20.949], [9.595, 9.35, 18.895], [10.498, 9.0, 15.079], [1.056, 3.262, 17.633], [2.947, 0.82, 22.76], [6.64, 7.163, 19.181], [1.195, 0.488, 20.95], [4.694, 3.216, 20.745], [6.447, 9.877, 21.237], [8.118, 0.166, 16.153], [6.449, 6.066, 22.756], [9.026, 3.724, 16.584], [8.203, 3.211, 20.747], [8.2, 5.739, 20.945], [4.332, 9.106, 15.801], [1.251, 5.411, 18.14], [4.696, 1.966, 22.329], [4.7, 7.212, 22.335], [9.948, 6.064, 22.761], [9.949, 4.626, 21.233], [9.617, 1.849, 18.915], [1.199, 7.211, 22.34], [2.912, 4.584, 19.142], [6.45, 8.508, 22.709], [10.137, 1.377, 14.974], [4.698, 8.464, 20.753], [6.445, 0.819, 22.758], [3.914, 1.722, 14.888], [7.906, 7.381, 16.846], [1.088, 10.308, 13.004], [8.241, 0.392, 18.157], [4.752, 8.737, 17.761], [9.959, 8.676, 13.161], [7.71, 2.212, 14.409], [3.153, 10.346, 14.623], [6.212, 2.939, 11.86], [4.734, 3.638, 18.221], [2.074, 2.253, 15.277], [8.986, 4.484, 12.117]]}, "structure_after_r2SCAN": {"cell_angstrom": [10.5, 10.5, 28.0], "elements": "O O O Si O O Si O O Si Si Si O O Si Si O Si O Si O Si Si Si O O Si O Si O O O Si Si O O Si O O Si O O Si O O O O O O O O O O Si O Si Si O O Si O O O O O O O O Si O O O O O O O Hf Hf Hf Hf Hf Hf O Hf O Hf O O O O Hf O Hf O O O Hf O O Hf O O O O O O Hf Hf O O O O Hf Hf O O O O O O O O O O Hf O O O O O Hf Hf Hf Hf O Hf O Hf O O O O O Hf O O Yb O Yb O O O Ce O Ce", "tags": "10010000100000111011110111110010001010000100001011110011000110000111010121122221211111121222112222112211111121212121211121222121221122221212122111111111111", "positions_angstrom": [[7.068, 5.28, 14.947], [1.394, 6.51, 7.494], [8.62, 4.161, 5.237], [0.765, 6.844, 11.056], [8.257, 10.079, 8.776], [5.277, 7.773, 5.708], [3.845, 8.242, 6.276], [9.301, 0.424, 6.675], [7.068, 0.481, 10.921], [4.896, 7.31, 8.987], [1.675, 0.043, 8.862], [8.517, 4.153, 8.364], [9.757, 8.275, 7.408], [2.667, 0.768, 7.825], [8.092, 9.932, 10.34], [7.196, 2.123, 10.865], [-0.153, 6.95, 18.07], [6.628, 7.547, 6.562], [4.347, 5.963, 9.676], [1.999, 9.758, 11.83], [4.238, 2.226, 10.158], [6.852, 9.202, 13.736], [4.367, 3.67, 6.279], [4.746, 8.449, 11.694], [8.673, 2.486, 11.344], [0.848, 0.17, 17.368], [6.914, 6.85, 15.383], [10.138, 6.458, 12.149], [2.022, 5.938, 6.111], [6.277, 7.185, 8.129], [8.965, 8.969, 11.142], [3.202, 4.806, 6.145], [3.911, 0.792, 6.814], [8.727, 9.536, 7.326], [6.642, 2.516, 9.393], [3.847, 7.892, 7.88], [8.5, 0.775, 14.775], [3.892, 2.138, 5.856], [4.679, 3.568, 7.869], [0.535, 7.675, 8.214], [0.061, 2.708, 6.405], [10.022, 3.966, 13.662], [7.195, 4.681, 5.907], [7.486, 8.92, 6.494], [1.434, 8.998, 8.458], [0.747, 5.16, 5.394], [3.586, 9.484, 12.081], [3.81, 9.864, 6.034], [0.09, 7.027, 9.612], [6.194, 8.776, 12.302], [4.208, 6.953, 12.068], [3.166, 1.673, 18.619], [7.202, 4.192, 7.445], [10.064, 4.243, 6.056], [7.644, 7.812, 14.187], [3.629, 5.754, 11.136], [5.148, 2.332, 8.797], [7.341, 6.294, 5.846], [0.371, 0.977, 8.661], [4.522, 2.812, 11.676], [1.998, 0.094, 10.436], [2.702, 7.331, 5.522], [9.688, 4.899, 7.507], [8.979, 2.593, 8.481], [5.714, 4.137, 5.429], [2.017, 5.822, 10.985], [4.0, 4.337, 11.746], [8.448, 4.769, 9.878], [9.943, 1.676, 7.529], [1.316, 8.269, 11.589], [5.21, 1.019, 7.81], [5.066, 8.466, 10.096], [9.771, 0.634, 22.624], [8.203, 10.172, 13.522], [2.644, 9.627, 19.082], [1.022, 3.028, 20.608], [2.774, 4.445, 21.089], [1.021, 1.782, 22.196], [8.027, 7.027, 22.199], [6.975, 3.37, 15.629], [6.273, 4.446, 21.089], [1.181, 8.54, 18.07], [0.997, 5.13, 16.082], [8.297, 3.362, 18.488], [2.392, 6.93, 18.412], [1.128, 10.36, 15.285], [4.673, 5.433, 17.451], [8.033, 8.276, 20.617], [4.971, 3.04, 15.683], [1.023, 5.555, 20.809], [9.774, 9.691, 21.102], [1.025, 8.277, 20.616], [1.093, 1.634, 18.69], [4.397, 0.434, 16.547], [9.777, 8.323, 22.578], [2.773, 8.325, 22.572], [8.023, 1.78, 22.194], [2.771, 3.077, 22.564], [3.929, 1.971, 12.877], [0.276, 3.385, 15.543], [9.772, 3.076, 22.569], [4.522, 0.307, 20.805], [6.255, 10.171, 19.033], [9.735, 4.677, 19.007], [6.898, 2.29, 17.418], [2.209, 8.742, 16.35], [4.567, 6.928, 18.722], [8.39, 7.382, 18.605], [4.524, 5.559, 20.801], [5.704, 9.915, 14.561], [6.27, 3.076, 22.56], [5.373, 7.367, 15.315], [2.771, 9.693, 21.098], [4.362, -0.026, 18.448], [2.778, 5.882, 22.617], [6.476, 4.207, 19.035], [8.025, 0.303, 20.81], [9.438, 9.208, 18.809], [10.386, 8.926, 15.041], [0.893, 3.134, 17.535], [2.772, 0.637, 22.62], [6.479, 6.969, 19.066], [1.02, 0.305, 20.811], [4.52, 3.033, 20.606], [6.272, 9.694, 21.098], [8.024, 0.02, 16.086], [6.274, 5.883, 22.616], [8.876, 3.641, 16.472], [8.028, 3.027, 20.608], [8.025, 5.556, 20.805], [4.204, 8.982, 15.701], [1.083, 5.29, 18.043], [4.521, 1.782, 22.19], [4.526, 7.029, 22.196], [9.773, 5.881, 22.622], [9.774, 4.442, 21.094], [9.458, 1.729, 18.796], [1.024, 7.028, 22.2], [2.737, 4.422, 19.021], [6.275, 8.325, 22.569], [10.035, 1.289, 14.946], [4.524, 8.281, 20.613], [6.27, 0.636, 22.618], [3.802, 1.601, 14.832], [7.742, 7.193, 16.748], [0.977, 10.25, 12.969], [8.073, 0.264, 18.094], [4.606, 8.59, 17.642], [9.882, 8.58, 13.126], [7.598, 2.08, 14.344], [3.043, 10.243, 14.543], [6.161, 2.874, 11.872], [4.549, 3.491, 18.088], [1.975, 2.144, 15.22], [8.905, 4.477, 12.1]]}, "run_times": ["melt and quench of 2 cells with the learned potential PET-MAD, 64 runs (155 atoms): 1,972 to 4,486 s each on 4 vCPUs (AMD EPYC, Intel Xeon).", "r²SCAN relaxation in VASP, 128 runs (155 atoms): 1,279 to 12,850 s each on 16 vCPUs (AMD EPYC, Intel Xeon).", "HSE06 single point in VASP, 4 runs (155 atoms): 1,274 to 2,523 s each on 16 vCPUs (AMD EPYC, Intel Xeon)."]}